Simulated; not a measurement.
{"formula": "TiRuGa", "space_group": "I4mm", "property": "optical response and colour of a metal", "method": {"name": "r²SCAN", "program": "dft", "known_error": "In our tests on 21 metals, its reflectance near 633 nm missed the measured one by 4 percentage points in the median, but by 19 to 28 in copper, TiN and AuAl₂, and in an earlier test by 38 in VN."}, "notes": ["The spectrum is that of independent particles, without local fields or spin–orbit coupling. The free electrons' damping isn't calculated, but taken as 0.1 eV. The transitions between bands are smeared by 0.1 eV, and their lifetimes, which would smooth peaks and dips, are left out.", "A reflectance is a flat surface's at normal incidence, and the colour is that of its mirror reflection in daylight. They and ε are means over polarisations. The film is free-standing and has that mean ε, and the sunlight is AM1.5G. The sphere is far smaller than the wavelength, and a value for a range is a mean over photon energy.", "These are the figures of the magnetic order that is given, and can change much with that order. The plasma energy and colour can be far off if the moments are false.", "The lowest plasmon is taken as the first energy at which ε₁ rises through zero with an ε₂ under 2, or under 5 if that zero is sharp. The strongest peak of energy loss can lie far higher. Over 8 eV ε₁ often grazes zero, so the plasmon can be many eV wide, and another zero could have counted. Its energy hasn't been tested against measurement.", "The remaining notes are on the crystal's structure and ground state.", "r²SCAN can give a metal moments that are too large, or that the real one lacks, and can choose the wrong order."], "caution": "The crystal's structure or ground state is in some doubt; see the notes after the results.", "structure": {"cell": {"a": 3.171, "c": 8.688}, "sites": [["Ti", "2a", 0, 0, 0], ["Ru", "2a", 0, 0, 0.3421], ["Ga", "2a", 0, 0, 0.6782]], "relaxed_in": "r²SCAN", "starting_structure": "a calculated one from the Alexandria database"}, "values": {"unscreened_plasma_energy_of_free_electrons_eV": 2.42, "least_unscreened_plasma_energy_over_polarisations_eV": 2.37, "polarisation_of_plasmon_and_onset": "none, as they are those of the mean ε", "lowest_plasmon_eV": 19.08, "interband_onset_eV": null, "reflectance_percent": {"450 nm": 52, "550 nm": 49, "633 nm": 49, "650 nm": 49}, "permittivity_at_633_nm": {"ε1": 15, "ε2": 19}, "interband_ε2": {"0.5 eV": 28, "0.75 eV": 28, "1 eV": 17, "1.25 eV": 15, "1.5 eV": 21, "2 eV": 19, "3 eV": 23, "5 eV": 12}, "colour_CIELAB": {"L*": 76, "a*": 0, "b*": -2, "C*": 2}, "sunlight_absorbed_by_an_opaque_piece_percent": 50, "daylight_through_a_10_nm_film_percent": 20, "width_of_hyperbolic_range_eV": 0.0, "absorption_of_a_small_sphere_in_water_um2_per_um3": {"400 to 700 nm": 7.4, "700 to 1350 nm": 3.3}, "mean_interband_ε2_from_800_to_2500_nm": 22}, "ground_state": {"method": "r²SCAN", "program": "dft", "energy_above_hull_meV_per_atom": 75, "magnetic_order": "antiferromagnetic", "kind_of_order_is_decided_in_this_method": false}, "notes_on_the_results": {"notes": ["The free electrons' plasma energy is 2.42 eV (2.4 across c and 2.5 along c). The mean ε₁ first rises through zero at 0.35 eV, but with an ε₂ of 35 that is too damped to count as a plasmon. The lowest zero that is sharp, or has little loss, is the plasmon at 19.08 eV.", "Up to 8 eV, the mean ε₂ of the transitions between bands has local peaks of 34 at 0.6 eV and 29 at 3.4 eV. It is already over 1 at 0.3 eV, the lowest energy that is looked at, so no onset is given. A clear window, in which it stays under 1 just above the plasmon, is looked for only where the plasmon lies under 5 eV.", "The absorption of a small sphere of it in water has no strong, clear peak between 0.5 and 5 eV, but rises to 43 μm² per μm³ by 5 eV. The sphere's plasmon needs ε₁ near −3.5 and a small ε₂.", "From 3.45 eV to 3.94 eV, ε₁ is negative for one polarisation and positive for another. But to count as hyperbolic it has to be larger in size than ε₂ in both, and no such range is 0.05 eV wide. Within that stretch it comes nearest at 3.59 eV, where ε is −4.6 + 25i across c and 5.3 + 29i along c.", "The remaining notes are on the crystal's structure and ground state.", "The magnetic order is undecided, since the lowest states are too close to rank with confidence."]}, "run_times": {"this_property": ["r²SCAN single point with independent-particle optics (6 atoms, 2,700 k-points, 1,350-point k-mesh for the optics, 90 bands, k·p interpolation between the k-points, spin-polarised): 44 s on 16 vCPUs (AMD EPYC)."]}}